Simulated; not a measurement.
{"formula": "Ca5Sb3Br", "space_group": "P6_3/mcm", "property": "Mössbauer parameters", "of": {"nucleus": "121Sb"}, "method": {"name": "r²SCAN+rVV10", "program": "dft", "known_error": "In our tests its isomer shifts missed 16 measured ones by 0.5 mm/s on average, and its quadrupole couplings missed 83 measured ones of various elements, three of them Sb's, by 10% in the median."}, "notes": ["The parameters are for atoms at rest. Velocities are for the γ ray of 37.13 keV. The coupling is eQVzz, for the ground level's tabulated quadrupole moment Q of −543 mb (Stone, IAEA, INDC(NDS)-0833, 2021).", "The isomer shift is against InSb, from the density at the nucleus by a straight line that is fitted to the measured shifts of 16 sites. In our tests that line put InSb itself at +0.47 mm/s, and not at zero. How well it ranks similar crystals hasn't been tested.", "Spin–orbit coupling is left out, which can move the gradients at and beside Sb. In our tests it moved some heavy elements' by next to nothing, and Bi's in Bi₂Se₃ by over half."], "caution": "The crystal's structure or ground state is in some doubt; see the notes after the results.", "structure": {"cell": {"a": 9.121, "c": 7.128}, "sites": [["Ca", "4d", "1/3", "2/3", 0], ["Ca", "6g", 0.2627, 0, 0.25], ["Sb", "6g", 0.6086, 0, 0.25], ["Br", "2b", 0, 0, 0]], "relaxed_in": "r²SCAN+rVV10", "starting_structure": "a guess, made by putting other elements into another crystal's structure, and relaxing or resizing it with learned potentials"}, "values": {"sites": {"Sb": {"isomer_shift_mm_per_s": 1.45, "quadrupole_coupling_mm_per_s": 3.87, "Vzz_1e21_V_per_m2": -8.84, "asymmetry": 0.07, "Vzz_axis": "at right angles to c (towards a neighbouring Ca)"}}}, "ground_state": {"method": "r²SCAN+rVV10", "program": "dft", "energy_above_hull_meV_per_atom": 0, "magnetic_order": "none"}, "notes_on_the_results": {"notes": ["By Löwdin's projections, Sb's valence shell holds 1.58 s and 4.25 p electrons, of which the p orbital along the axis of Vzz holds 1.45 electrons, and the two across it 1.40 each on average. These counts move charge from anions to cations, so they compare only between sites with like neighbours, and to about 0.03 electron. In our tests an imbalance of under 0.2 electron followed the gradient poorly. In a few test crystals an s electron was worth about −19 mm/s of shift, and a p electron +1.", "The remaining notes are on the crystal's structure and ground state.", "In r²SCAN+rVV10, a gap as narrow as this crystal's is often half the real one, or less."]}, "run_times": {"this_property": ["r²SCAN+rVV10 single point with electric field gradients (18 atoms, 96 k-points): 31 s on 4 vCPUs (Intel Xeon).", "r²SCAN+rVV10 single point (18 atoms, 96 k-points): 49 s on 4 vCPUs (Intel Xeon).", "Together these used 5.3 vCPU-minutes."]}}